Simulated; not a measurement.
{"series": "dissociative adsorption, as the face changes (reaction: PH₃(g) → PH₂* + H*; crystal: 4H-SiC; cover of the other sites: H)", "what_changes": "the face", "about": "These values are gathered from the members' own records, and the series may have further members that aren't given here. A pair of members is compared in the methods that have both. The methods disagree on it if two put it in opposite orders, each by more than any stated margin, and it's otherwise too close to tell if one is within that margin. Signs are counted likewise. A percentage is null where the mean size is within the margin. Agreement between methods doesn't show that they're right.", "quantities": [{"quantity": "the barrier from the lowest earlier minimum on the surface to the saddle, in eV", "methods_and_checks": ["Plane-wave PAW DFT on slabs in the DFT code, with no zero-point terms. A learned potential proposed the structures, r²SCAN+rVV10 converged them, and any other method is a single point on those. This sort of step missed our check against measurements. Against 3 measured activation energies of hydrides' and HCl's sticking on Si(001) and Ge(001), with zero-point terms added and the lowest of our mechanisms for each, r²SCAN+rVV10 was off by 0.33 eV on average (98% of their mean size), and too low in each. On the same structures the error was 0.26 eV (77%) in HSE06-D3(BJ), 0.21 eV (62%) in rev-vdW-DF2, 0.19 eV (57%) in RPBE. An apparent activation energy of sticking is only a rough measure of the saddle's energy from the gas. RPBE has no dispersion term, so can put a state that dispersion binds, as it does a large adsorbed molecule, far too high. The methods' agreement is therefore also counted without it."], "members": [{"member": "(000-1) with bilayer steps, at two neighbouring atoms of a step's edge (bare Si and bare Si)", "note": "Its own record lists a doubt.", "r²SCAN+rVV10": 0.22, "HSE06-D3(BJ)": 0.22, "rev-vdW-DF2": 0.22, "RPBE": 0.3, "ωB97M-V": 0.03}, {"member": "(000-1), at two neighbouring top atoms (bare C and bare C)", "note": "Its own record lists a doubt.", "r²SCAN+rVV10": 0.03, "HSE06-D3(BJ)": 0.02, "rev-vdW-DF2": -0.01, "RPBE": 0.0, "ωB97M-V": 0.1}, {"member": "(0001) with bilayer steps, at two neighbouring atoms of a step's edge (bare C and bare C)", "note": "Its own record lists a doubt.", "r²SCAN+rVV10": 0.11, "HSE06-D3(BJ)": 0.1, "rev-vdW-DF2": 0.06, "RPBE": 0.08, "ωB97M-V": 0.23}, {"member": "(0001), at two neighbouring top atoms (bare Si and bare Si)", "note": "Its own record lists a doubt.", "r²SCAN+rVV10": 0.08, "HSE06-D3(BJ)": 0.08, "rev-vdW-DF2": 0.07, "RPBE": 0.1, "ωB97M-V": 0.1}, {"member": "(11-20), at two bonded surface atoms (bare Si and bare C)", "r²SCAN+rVV10": 0.59, "HSE06-D3(BJ)": 0.6, "rev-vdW-DF2": 0.54, "RPBE": 0.55, "ωB97M-V": 0.73}], "agreement": {"margin": 0.03, "all methods but RPBE": {"on_each_member's_sign": {"agree": 3, "disagree": 0, "too_close_to_tell": 2}, "on_each_pair's_order": {"agree": 5, "disagree": 3, "too_close_to_tell": 2}}, "all methods": {"on_each_member's_sign": {"agree": 3, "disagree": 0, "too_close_to_tell": 2}, "on_each_pair's_order": {"agree": 5, "disagree": 3, "too_close_to_tell": 2}}, "HSE06-D3(BJ) against r²SCAN+rVV10": {"on_each_member's_sign": {"agree": 4, "disagree": 0, "too_close_to_tell": 1}, "on_each_pair's_order": {"agree": 9, "disagree": 0, "too_close_to_tell": 1}, "mean_difference": -0.002, "mean_absolute_difference_as_percent_of_the_mean_size": 2.9, "mean_absolute_difference_in_changes_between_members_as_percent_of_their_mean_size": 4.0}, "rev-vdW-DF2 against r²SCAN+rVV10": {"on_each_member's_sign": {"agree": 4, "disagree": 0, "too_close_to_tell": 1}, "on_each_pair's_order": {"agree": 9, "disagree": 0, "too_close_to_tell": 1}, "mean_difference": -0.03, "mean_absolute_difference_as_percent_of_the_mean_size": 14.6, "mean_absolute_difference_in_changes_between_members_as_percent_of_their_mean_size": 11.1}, "ωB97M-V against r²SCAN+rVV10": {"on_each_member's_sign": {"agree": 3, "disagree": 0, "too_close_to_tell": 2}, "on_each_pair's_order": {"agree": 5, "disagree": 3, "too_close_to_tell": 2}, "mean_difference": 0.032, "mean_absolute_difference_as_percent_of_the_mean_size": 52.4, "mean_absolute_difference_in_changes_between_members_as_percent_of_their_mean_size": 60.3}, "RPBE against r²SCAN+rVV10": {"on_each_member's_sign": {"agree": 4, "disagree": 0, "too_close_to_tell": 1}, "on_each_pair's_order": {"agree": 9, "disagree": 0, "too_close_to_tell": 1}, "mean_difference": 0.0, "mean_absolute_difference_as_percent_of_the_mean_size": 19.4, "mean_absolute_difference_in_changes_between_members_as_percent_of_their_mean_size": 23.0}}}, {"quantity": "the largest rise on the whole way from the reactants to the products, any desorption included, in eV", "methods_and_checks": ["Plane-wave PAW DFT on slabs in the DFT code, with no zero-point terms. A learned potential proposed the structures, r²SCAN+rVV10 converged them, and any other method is a single point on those. This sort of step missed our check against measurements. Against 3 measured activation energies of hydrides' and HCl's sticking on Si(001) and Ge(001), with zero-point terms added and the lowest of our mechanisms for each, r²SCAN+rVV10 was off by 0.33 eV on average (98% of their mean size), and too low in each. On the same structures the error was 0.26 eV (77%) in HSE06-D3(BJ), 0.21 eV (62%) in rev-vdW-DF2, 0.19 eV (57%) in RPBE. An apparent activation energy of sticking is only a rough measure of the saddle's energy from the gas. RPBE has no dispersion term, so can put a state that dispersion binds, as it does a large adsorbed molecule, far too high. The methods' agreement is therefore also counted without it."], "members": [{"member": "(000-1) with bilayer steps, at two neighbouring atoms of a step's edge (bare Si and bare Si)", "note": "Its own record lists a doubt.", "r²SCAN+rVV10": 0.22, "HSE06-D3(BJ)": 0.22, "rev-vdW-DF2": 0.22, "RPBE": 0.3, "ωB97M-V": 0.03}, {"member": "(000-1), at two neighbouring top atoms (bare C and bare C)", "note": "Its own record lists a doubt.", "r²SCAN+rVV10": 0.03, "HSE06-D3(BJ)": 0.02, "rev-vdW-DF2": -0.01, "RPBE": 0.0, "ωB97M-V": 0.1}, {"member": "(0001) with bilayer steps, at two neighbouring atoms of a step's edge (bare C and bare C)", "note": "Its own record lists a doubt.", "r²SCAN+rVV10": 0.11, "HSE06-D3(BJ)": 0.1, "rev-vdW-DF2": 0.06, "RPBE": 0.08, "ωB97M-V": 0.23}, {"member": "(0001), at two neighbouring top atoms (bare Si and bare Si)", "note": "Its own record lists a doubt.", "r²SCAN+rVV10": 0.08, "HSE06-D3(BJ)": 0.08, "rev-vdW-DF2": 0.07, "RPBE": 0.1, "ωB97M-V": 0.1}, {"member": "(11-20), at two bonded surface atoms (bare Si and bare C)", "r²SCAN+rVV10": 0.59, "HSE06-D3(BJ)": 0.6, "rev-vdW-DF2": 0.54, "RPBE": 0.55, "ωB97M-V": 0.73}], "agreement": {"margin": 0.03, "all methods but RPBE": {"on_each_member's_sign": {"agree": 3, "disagree": 0, "too_close_to_tell": 2}, "on_each_pair's_order": {"agree": 5, "disagree": 3, "too_close_to_tell": 2}}, "all methods": {"on_each_member's_sign": {"agree": 3, "disagree": 0, "too_close_to_tell": 2}, "on_each_pair's_order": {"agree": 5, "disagree": 3, "too_close_to_tell": 2}}, "HSE06-D3(BJ) against r²SCAN+rVV10": {"on_each_member's_sign": {"agree": 4, "disagree": 0, "too_close_to_tell": 1}, "on_each_pair's_order": {"agree": 9, "disagree": 0, "too_close_to_tell": 1}, "mean_difference": -0.002, "mean_absolute_difference_as_percent_of_the_mean_size": 2.9, "mean_absolute_difference_in_changes_between_members_as_percent_of_their_mean_size": 4.0}, "rev-vdW-DF2 against r²SCAN+rVV10": {"on_each_member's_sign": {"agree": 4, "disagree": 0, "too_close_to_tell": 1}, "on_each_pair's_order": {"agree": 9, "disagree": 0, "too_close_to_tell": 1}, "mean_difference": -0.03, "mean_absolute_difference_as_percent_of_the_mean_size": 14.6, "mean_absolute_difference_in_changes_between_members_as_percent_of_their_mean_size": 11.1}, "ωB97M-V against r²SCAN+rVV10": {"on_each_member's_sign": {"agree": 3, "disagree": 0, "too_close_to_tell": 2}, "on_each_pair's_order": {"agree": 5, "disagree": 3, "too_close_to_tell": 2}, "mean_difference": 0.032, "mean_absolute_difference_as_percent_of_the_mean_size": 52.4, "mean_absolute_difference_in_changes_between_members_as_percent_of_their_mean_size": 60.3}, "RPBE against r²SCAN+rVV10": {"on_each_member's_sign": {"agree": 4, "disagree": 0, "too_close_to_tell": 1}, "on_each_pair's_order": {"agree": 9, "disagree": 0, "too_close_to_tell": 1}, "mean_difference": 0.0, "mean_absolute_difference_as_percent_of_the_mean_size": 19.4, "mean_absolute_difference_in_changes_between_members_as_percent_of_their_mean_size": 23.0}}}, {"quantity": "the saddle's energy from the gas, in eV", "methods_and_checks": ["Plane-wave PAW DFT on slabs in the DFT code, with no zero-point terms. A learned potential proposed the structures, r²SCAN+rVV10 converged them, and any other method is a single point on those. This sort of step missed our check against measurements. Against 3 measured activation energies of hydrides' and HCl's sticking on Si(001) and Ge(001), with zero-point terms added and the lowest of our mechanisms for each, r²SCAN+rVV10 was off by 0.33 eV on average (98% of their mean size), and too low in each. On the same structures the error was 0.26 eV (77%) in HSE06-D3(BJ), 0.21 eV (62%) in rev-vdW-DF2, 0.19 eV (57%) in RPBE. An apparent activation energy of sticking is only a rough measure of the saddle's energy from the gas. RPBE has no dispersion term, so can put a state that dispersion binds, as it does a large adsorbed molecule, far too high. The methods' agreement is therefore also counted without it."], "members": [{"member": "(000-1) with bilayer steps, at two neighbouring atoms of a step's edge (bare Si and bare Si)", "note": "Its own record lists a doubt. The program warned of one of its states in RPBE.", "r²SCAN+rVV10": -0.38, "HSE06-D3(BJ)": -0.64, "rev-vdW-DF2": -0.54, "RPBE": 0.12, "ωB97M-V": -0.61}, {"member": "(000-1), at two neighbouring top atoms (bare C and bare C)", "note": "Its own record lists a doubt.", "r²SCAN+rVV10": -1.58, "HSE06-D3(BJ)": -1.91, "rev-vdW-DF2": -1.71, "RPBE": -0.97, "ωB97M-V": -1.83}, {"member": "(0001) with bilayer steps, at two neighbouring atoms of a step's edge (bare C and bare C)", "note": "Its own record lists a doubt.", "r²SCAN+rVV10": -1.34, "HSE06-D3(BJ)": -1.74, "rev-vdW-DF2": -1.5, "RPBE": -0.71, "ωB97M-V": -1.56}, {"member": "(0001), at two neighbouring top atoms (bare Si and bare Si)", "note": "Its own record lists a doubt.", "r²SCAN+rVV10": -0.94, "HSE06-D3(BJ)": -1.23, "rev-vdW-DF2": -1.08, "RPBE": -0.39, "ωB97M-V": -1.2}, {"member": "(11-20), at two bonded surface atoms (bare Si and bare C)", "r²SCAN+rVV10": -0.32, "HSE06-D3(BJ)": -0.48, "rev-vdW-DF2": -0.25, "RPBE": 0.32, "ωB97M-V": -0.13}], "agreement": {"margin": 0.03, "all methods but RPBE": {"on_each_member's_sign": {"agree": 5, "disagree": 0}, "on_each_pair's_order": {"agree": 10, "disagree": 0}}, "all methods": {"on_each_member's_sign": {"agree": 3, "disagree": 2}, "on_each_pair's_order": {"agree": 10, "disagree": 0}}, "HSE06-D3(BJ) against r²SCAN+rVV10": {"on_each_member's_sign": {"agree": 5, "disagree": 0}, "on_each_pair's_order": {"agree": 10, "disagree": 0}, "mean_difference": -0.288, "mean_absolute_difference_as_percent_of_the_mean_size": 31.6, "mean_absolute_difference_in_changes_between_members_as_percent_of_their_mean_size": 15.8}, "rev-vdW-DF2 against r²SCAN+rVV10": {"on_each_member's_sign": {"agree": 5, "disagree": 0}, "on_each_pair's_order": {"agree": 10, "disagree": 0}, "mean_difference": -0.104, "mean_absolute_difference_as_percent_of_the_mean_size": 14.5, "mean_absolute_difference_in_changes_between_members_as_percent_of_their_mean_size": 14.1}, "ωB97M-V against r²SCAN+rVV10": {"on_each_member's_sign": {"agree": 5, "disagree": 0}, "on_each_pair's_order": {"agree": 10, "disagree": 0}, "mean_difference": -0.154, "mean_absolute_difference_as_percent_of_the_mean_size": 25.2, "mean_absolute_difference_in_changes_between_members_as_percent_of_their_mean_size": 26.7}, "RPBE against r²SCAN+rVV10": {"on_each_member's_sign": {"agree": 3, "disagree": 2}, "on_each_pair's_order": {"agree": 10, "disagree": 0}, "mean_difference": 0.586, "mean_absolute_difference_as_percent_of_the_mean_size": 64.3, "mean_absolute_difference_in_changes_between_members_as_percent_of_their_mean_size": 10.3}}}, {"quantity": "the adsorption energy, in eV", "methods_and_checks": ["Plane-wave PAW DFT on slabs in the DFT code, with no zero-point terms. A learned potential proposed the structures, r²SCAN+rVV10 converged them, and any other method is a single point on those. This sort of step missed our check against measurements. Against 3 measured activation energies of hydrides' and HCl's sticking on Si(001) and Ge(001), with zero-point terms added and the lowest of our mechanisms for each, r²SCAN+rVV10 was off by 0.33 eV on average (98% of their mean size), and too low in each. On the same structures the error was 0.26 eV (77%) in HSE06-D3(BJ), 0.21 eV (62%) in rev-vdW-DF2, 0.19 eV (57%) in RPBE. An apparent activation energy of sticking is only a rough measure of the saddle's energy from the gas. RPBE has no dispersion term, so can put a state that dispersion binds, as it does a large adsorbed molecule, far too high. The methods' agreement is therefore also counted without it."], "members": [{"member": "(000-1) with bilayer steps, at two neighbouring atoms of a step's edge (bare Si and bare Si)", "note": "Its own record lists a doubt. The program warned of one of its states in RPBE.", "r²SCAN+rVV10": -0.6, "HSE06-D3(BJ)": -0.86, "rev-vdW-DF2": -0.77, "RPBE": -0.18, "ωB97M-V": -0.64}, {"member": "(000-1), at two neighbouring top atoms (bare C and bare C)", "note": "Its own record lists a doubt.", "r²SCAN+rVV10": -1.6, "HSE06-D3(BJ)": -1.92, "rev-vdW-DF2": -1.71, "RPBE": -0.97, "ωB97M-V": -1.93}, {"member": "(0001) with bilayer steps, at two neighbouring atoms of a step's edge (bare C and bare C)", "note": "Its own record lists a doubt.", "r²SCAN+rVV10": -1.46, "HSE06-D3(BJ)": -1.84, "rev-vdW-DF2": -1.56, "RPBE": -0.79, "ωB97M-V": -1.8}, {"member": "(0001), at two neighbouring top atoms (bare Si and bare Si)", "note": "Its own record lists a doubt.", "r²SCAN+rVV10": -1.01, "HSE06-D3(BJ)": -1.3, "rev-vdW-DF2": -1.14, "RPBE": -0.49, "ωB97M-V": -1.3}, {"member": "(11-20), at two bonded surface atoms (bare Si and bare C)", "r²SCAN+rVV10": -0.92, "HSE06-D3(BJ)": -1.08, "rev-vdW-DF2": -0.8, "RPBE": -0.23, "ωB97M-V": -0.87}], "agreement": {"margin": 0.03, "all methods but RPBE": {"on_each_member's_sign": {"agree": 5, "disagree": 0}, "on_each_pair's_order": {"agree": 9, "disagree": 0, "too_close_to_tell": 1}}, "all methods": {"on_each_member's_sign": {"agree": 5, "disagree": 0}, "on_each_pair's_order": {"agree": 9, "disagree": 0, "too_close_to_tell": 1}}, "HSE06-D3(BJ) against r²SCAN+rVV10": {"on_each_member's_sign": {"agree": 5, "disagree": 0}, "on_each_pair's_order": {"agree": 10, "disagree": 0}, "mean_difference": -0.282, "mean_absolute_difference_as_percent_of_the_mean_size": 25.2, "mean_absolute_difference_in_changes_between_members_as_percent_of_their_mean_size": 19.7}, "rev-vdW-DF2 against r²SCAN+rVV10": {"on_each_member's_sign": {"agree": 5, "disagree": 0}, "on_each_pair's_order": {"agree": 9, "disagree": 0, "too_close_to_tell": 1}, "mean_difference": -0.078, "mean_absolute_difference_as_percent_of_the_mean_size": 11.3, "mean_absolute_difference_in_changes_between_members_as_percent_of_their_mean_size": 24.0}, "ωB97M-V against r²SCAN+rVV10": {"on_each_member's_sign": {"agree": 5, "disagree": 0}, "on_each_pair's_order": {"agree": 10, "disagree": 0}, "mean_difference": -0.19, "mean_absolute_difference_as_percent_of_the_mean_size": 18.8, "mean_absolute_difference_in_changes_between_members_as_percent_of_their_mean_size": 42.1}, "RPBE against r²SCAN+rVV10": {"on_each_member's_sign": {"agree": 5, "disagree": 0}, "on_each_pair's_order": {"agree": 10, "disagree": 0}, "mean_difference": 0.586, "mean_absolute_difference_as_percent_of_the_mean_size": 52.4, "mean_absolute_difference_in_changes_between_members_as_percent_of_their_mean_size": 27.2}}}, {"quantity": "the reaction energy, in eV", "methods_and_checks": ["Plane-wave PAW DFT on slabs in the DFT code, with no zero-point terms. A learned potential proposed the structures, r²SCAN+rVV10 converged them, and any other method is a single point on those. This sort of step missed our check against measurements. Against 3 measured activation energies of hydrides' and HCl's sticking on Si(001) and Ge(001), with zero-point terms added and the lowest of our mechanisms for each, r²SCAN+rVV10 was off by 0.33 eV on average (98% of their mean size), and too low in each. On the same structures the error was 0.26 eV (77%) in HSE06-D3(BJ), 0.21 eV (62%) in rev-vdW-DF2, 0.19 eV (57%) in RPBE. An apparent activation energy of sticking is only a rough measure of the saddle's energy from the gas. RPBE has no dispersion term, so can put a state that dispersion binds, as it does a large adsorbed molecule, far too high. The methods' agreement is therefore also counted without it."], "members": [{"member": "(000-1) with bilayer steps, at two neighbouring atoms of a step's edge (bare Si and bare Si)", "note": "Its own record lists a doubt. The program warned of one of its states in RPBE.", "r²SCAN+rVV10": -3.18, "HSE06-D3(BJ)": -3.49, "rev-vdW-DF2": -3.16, "RPBE": -2.48, "ωB97M-V": -3.65}, {"member": "(000-1), at two neighbouring top atoms (bare C and bare C)", "note": "Its own record lists a doubt.", "r²SCAN+rVV10": -3.9, "HSE06-D3(BJ)": -4.27, "rev-vdW-DF2": -4.0, "RPBE": -3.27, "ωB97M-V": -4.43}, {"member": "(0001) with bilayer steps, at two neighbouring atoms of a step's edge (bare C and bare C)", "note": "Its own record lists a doubt.", "r²SCAN+rVV10": -3.41, "HSE06-D3(BJ)": -3.84, "rev-vdW-DF2": -3.55, "RPBE": -2.77, "ωB97M-V": -3.93}, {"member": "(0001), at two neighbouring top atoms (bare Si and bare Si)", "note": "Its own record lists a doubt.", "r²SCAN+rVV10": -3.25, "HSE06-D3(BJ)": -3.58, "rev-vdW-DF2": -3.24, "RPBE": -2.55, "ωB97M-V": -3.72}, {"member": "(11-20), at two bonded surface atoms (bare Si and bare C)", "r²SCAN+rVV10": -3.14, "HSE06-D3(BJ)": -3.36, "rev-vdW-DF2": -2.96, "RPBE": -2.34, "ωB97M-V": -3.22}], "agreement": {"margin": 0.03, "all methods but RPBE": {"on_each_member's_sign": {"agree": 5, "disagree": 0}, "on_each_pair's_order": {"agree": 10, "disagree": 0}}, "all methods": {"on_each_member's_sign": {"agree": 5, "disagree": 0}, "on_each_pair's_order": {"agree": 10, "disagree": 0}}, "HSE06-D3(BJ) against r²SCAN+rVV10": {"on_each_member's_sign": {"agree": 5, "disagree": 0}, "on_each_pair's_order": {"agree": 10, "disagree": 0}, "mean_difference": -0.332, "mean_absolute_difference_as_percent_of_the_mean_size": 9.8, "mean_absolute_difference_in_changes_between_members_as_percent_of_their_mean_size": 27.4}, "rev-vdW-DF2 against r²SCAN+rVV10": {"on_each_member's_sign": {"agree": 5, "disagree": 0}, "on_each_pair's_order": {"agree": 10, "disagree": 0}, "mean_difference": -0.006, "mean_absolute_difference_as_percent_of_the_mean_size": 2.7, "mean_absolute_difference_in_changes_between_members_as_percent_of_their_mean_size": 43.4}, "ωB97M-V against r²SCAN+rVV10": {"on_each_member's_sign": {"agree": 5, "disagree": 0}, "on_each_pair's_order": {"agree": 10, "disagree": 0}, "mean_difference": -0.414, "mean_absolute_difference_as_percent_of_the_mean_size": 12.3, "mean_absolute_difference_in_changes_between_members_as_percent_of_their_mean_size": 54.3}, "RPBE against r²SCAN+rVV10": {"on_each_member's_sign": {"agree": 5, "disagree": 0}, "on_each_pair's_order": {"agree": 10, "disagree": 0}, "mean_difference": 0.694, "mean_absolute_difference_as_percent_of_the_mean_size": 20.6, "mean_absolute_difference_in_changes_between_members_as_percent_of_their_mean_size": 22.9}}}]}